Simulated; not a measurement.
{"formula": "Nb3Al2", "space_group": "P4/mbm", "property": "Bader charges", "method": {"name": "r²SCAN, with Bader's analysis of the density", "program": "our DFT code", "known_error": "In our tests on over 100 crystals, our DFT code's and VASP's mean charges of an element differed by 0.01 e in the median, and by about 0.3 e at most, in perchlorates, where our DFT code's match a calculation with all the electrons."}, "notes": ["Sites are numbered by element in the order of the structure's list, and are given only where an element's atoms differ by 0.05 e or more.", "A Bader charge is not an oxidation state: in a salt it's usually smaller, and in an alloy it also counts how the atoms share the space.", "Our own script averages the atoms' charges, and gives any maximum of the density on a bond between two like atoms of a non-metal or metalloid to those atoms.", "Electrons between the atoms, as in an electride, count as an atom's unless the density has a maximum there."], "caution": "Some of these results are doubtful; see the notes after them.", "structure": {"cell": {"a": 6.999, "c": 3.493}, "sites": [["Nb", "2a", 0, 0, 0], ["Nb", "4h", 0.1746, 0.6746, 0.5], ["Al", "4g", 0.3744, 0.8744, 0]], "relaxed_in": "r²SCAN", "starting_structure": "a calculated one from the Alexandria database"}, "values": {"mean_charges_e": {"Nb": 0.24, "Al": null}, "charges_of_unlike_sites_e": {"Nb1": 0.33, "Nb2": 0.19}, "mean_basin_volumes_Å3": {"Nb": 18.6, "Al": 14.1}, "electrons_outside_the_atoms_per_formula_unit": null}, "ground_state": {"method": "r²SCAN", "program": "our DFT code", "energy_above_hull_meV_per_atom": 36, "magnetic_order": "none"}, "notes_on_the_results": {"notes": ["The density has maxima away from the nuclei, whose 0.44 electrons per formula unit belong to no atom.", "Some are so faint that a small change of the density could remove them. Al has −0.14 e with them and about −0.36 without, so its charge is not settled."]}, "run_times": {"this_property": ["Our DFT code, r²SCAN single point with Bader charges (10 atoms, 504 k-points): 42 s on 4 vCPUs (AMD EPYC)."]}}